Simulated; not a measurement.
{"formula": "Mg4GaSn2", "space_group": "I4/mmm", "property": "Bader charges", "method": {"name": "r²SCAN, with Bader's analysis of the density", "program": "our DFT code", "known_error": "In our tests on over 100 crystals, our DFT code's and VASP's mean charges of an element differed by 0.01 e in the median, and by about 0.3 e at most, in perchlorates, where our DFT code's match a calculation with all the electrons."}, "notes": ["A Bader charge is not an oxidation state: in a salt it's usually smaller, and in an alloy it also counts how the atoms share the space.", "Our own script averages the atoms' charges, and gives any maximum of the density on a bond between two like atoms of a non-metal or metalloid to those atoms.", "Electrons between the atoms, as in an electride, count as an atom's unless the density has a maximum there.", "The values leave out spin–orbit coupling.", "The remaining notes are on the crystal's structure and ground state.", "r²SCAN puts grey tin, the reference for Sn, about 0.1 eV per atom too far below white tin, the metal (against the real difference in Mehl et al., arXiv:2010.07168). So a metal's formation energy can be about 0.1 eV too high for each Sn atom, as our fit to measured intermetallics also finds, with a wide scatter. That changes its energy above the hull only where elemental Sn is a competing phase."], "structure": {"cell": {"a": 6.63, "c": 7.485}, "sites": [["Mg", "8f", 0.25, 0.25, 0.25], ["Ga", "2a", 0, 0, 0], ["Sn", "4c", 0, 0.5, 0]], "relaxed_in": "r²SCAN", "starting_structure": "a calculated one from the Alexandria database"}, "values": {"mean_charges_e": {"Mg": 1.49, "Ga": -1.58, "Sn": -2.18}, "mean_basin_volumes_Å3": {"Mg": 8.2, "Ga": 36.7, "Sn": 47.5}}, "ground_state": {"method": "r²SCAN", "program": "our DFT code", "energy_above_hull_meV_per_atom": 153, "magnetic_order": "none"}, "run_times": {"this_property": ["Our DFT code, r²SCAN single point with Bader charges (7 atoms, 576 k-points): 23 s on 4 vCPUs (Intel Xeon)."]}}